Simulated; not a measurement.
{"what": "The least recoil energy that knocks O off a surface, as in sputtering and in the ion step of plasma atomic layer etching", "surface": "fluorinated bixbyite Y₂O₃(111), with 3.1 bridging F per nm²", "kick": "It's given to the O atom, 50° from the outward normal, towards one azimuth that was drawn at random from those with no atom straight ahead.", "series": "Other records change the material, its ending, the modifier, its coverage, the kicked atoms or the angle.", "method": "Born–Oppenheimer molecular dynamics in plane-wave PAW DFT, with r²SCAN in VASP, a cutoff of 400 eV and no dipole correction. It has Γ alone, Gaussian smearing of 0.08 eV, whose free energy it follows, and the PAW files F, O and Y_sv.", "search": "The kicked atoms are given one common velocity, and the rest start still, at 0 K. Velocity Verlet moves them on VASP's forces, with no thermostat and a time step that keeps each move under about 0.1 Å. As bonds stretch, the electrons are solved again from spin-polarised starts, and a lower state is taken. A trial near the threshold then goes back to about where that state became the lower. The energy that it still gains is added to the outward motion of the kicked atoms and their ligands. A trial ends once the leading atom has turned back, or has come clear, with whatever it carries, by 2.5 Å more than the covalent radii's sum and at least 4 Å, or by 0.8 Å less once it's over the whole slab and pulled by under 0.2 eV/Å. One that does neither in 1.6 ps or 700 steps, or that nears the slab's next image, counts as not leaving. One that is clear counts as leaving if it has energy to spare. That is its kinetic energy along the normal, less the binding that remains and the numerical drift of the total energy, of which a hot molecule, or one with atoms that weren't kicked, is charged only its rise's share. The binding comes from the slab and the fragment calculated apart, each neutral and as it stands. Kicks are tried until one that takes it off and one that doesn't lie within 6%. That assumes that a stronger kick never does less, which can fail where the atom runs into others or can take them with it. Where that seemed likely, a weaker kick was tried too.", "limits": "This is one site and one direction, and counts only the first flight. What leaves is taken to be neutral, and the electrons stay in their lowest state that was found. Their total spin is free to change, which a real flight may be too quick for, and would then cost more. There are no vibrations, which would spread the threshold, and no spin–orbit coupling, which would lower it for a heavy open-shell atom. It isn't the ion energy at which sputtering begins, since an ion passes on only part of its energy, and that has to be turned outwards.", "check_against_measurements": "Three thresholds in r²SCAN were checked against electron-beam damage. A threshold's largest part is the energy to free an atom, which was checked by 24 elements' cohesive energies, without zero-point or spin–orbit terms. In r²SCAN those are a mean of 0.36 eV (6%) off, and the differences between elements 0.51 eV (25%), of which 94% have the right sign. The three thresholds meet the marks that were set beforehand, and those differences miss theirs, of 20%. Neither check has a surface of this sort, so it's unchecked.", "slab": "Y₄₈F₁₂O₆₆, over 194 Å². The slab was cut from the bulk crystal, with 3 trilayers, of which the lowest is held. Some of the top layer's O were each exchanged for two F, at places that were sought with the learned potential PET-MAD and ranked in r²SCAN+rVV10. Its back has the same ending, which is held too. Its lattice is r²SCAN+rVV10's, from our DFT code. Its free atoms were relaxed in r²SCAN in VASP, to a largest force of 0.02 eV/Å.", "threshold_in_r²SCAN": {"eV": 14.7, "between_eV": [14.12, 14.9], "found": "where the spare energy vanishes, by interpolation", "the_O_leaves_just_above_it_as": "O", "ratio_to_the_frozen_removal_energy": 1.53, "note": "After a kick of 14.12 eV, O comes clear, but too slowly along the normal to get away. It then still has 2.8 eV of sideways motion, and wasn't followed further, so it might bounce off, and a kick under this threshold remove it in the end."}, "the_kicked_atoms": {"about": "In r²SCAN, before the kick. Bonds are judged by distance, up to 1.25 times the covalent radii's sum, but none is counted between a compound's cations, and only one for an H on a non-metal. Bader's charges scatter by about 0.1 e between like atoms.", "kicked_mass_Da": 16.0, "depth_of_the_O_under_the_highest_atom_Å": 0.55, "bonds_to_the_rest_Å": {"O–Y": [2.2, 2.21, 2.22]}, "Bader_charges_e": {"the_kicked_O": -1.45, "mean_of_the_atoms_that_hold_it": {"Y": 2.22}}, "the_slab's_gap_on_these_k_points_eV": 4.38}, "frozen_removal_energy": {"about": "The energy to take the kicked atoms far away with every atom frozen, theirs and the slab's, as single points on the r²SCAN structure. The slab and the free atoms are each neutral, and each the lowest that a few starting spins led to. The other methods start from r²SCAN's electronic states, and only rVV10 has long-range dispersion. Nothing relaxes, so it's more than a desorption energy.", "eV": {"r²SCAN": 9.63, "r²SCAN+rVV10": 9.7, "PBEsol": 9.94, "RPBE": 9.11, "HSE06": 9.3}, "the_methods": "agree that it costs energy", "spread_eV": 0.83, "spread_%_of_r²SCAN's": 8.7, "moments_in_r²SCAN_μB": {"free O": 2, "the slab that is left": 0.0}}, "trials_in_r²SCAN": [{"kick_eV": 14.12, "outcome": "O comes clear, but would fall back", "after_fs": 86, "steps_calculated": 82, "highest_rise_Å": 4.25, "kinetic_energy_along_the_normal_eV": 0.68, "binding_that_remains_eV": 0.99, "spare_eV": -0.35, "gained_by_changes_of_spin_state_eV": 0.03, "drift_of_the_total_energy_%_of_the_kick": 0.3}, {"kick_eV": 14.9, "outcome": "O leaves", "after_fs": 78, "steps_calculated": 80, "highest_rise_Å": 4.28, "kinetic_energy_along_the_normal_eV": 1.09, "binding_that_remains_eV": 0.93, "spare_eV": 0.12, "gained_by_changes_of_spin_state_eV": 0.03, "drift_of_the_total_energy_%_of_the_kick": 0.2}, {"kick_eV": 16.19, "outcome": "O leaves", "after_fs": 70, "steps_calculated": 82, "highest_rise_Å": 4.35, "kinetic_energy_along_the_normal_eV": 1.73, "binding_that_remains_eV": 0.9, "spare_eV": 0.8, "gained_by_changes_of_spin_state_eV": 0.04, "drift_of_the_total_energy_%_of_the_kick": 0.2}, {"kick_eV": 21.45, "outcome": "O leaves", "after_fs": 51, "steps_calculated": 83, "highest_rise_Å": 4.34, "kinetic_energy_along_the_normal_eV": 4.38, "binding_that_remains_eV": 0.94, "spare_eV": 3.35, "gained_by_changes_of_spin_state_eV": 0.04, "drift_of_the_total_energy_%_of_the_kick": 0.4}], "the_slowest_flight_that_left": {"about": "In r²SCAN, after the kick of 14.9 eV. The rise, the kinetic energy and the pull are along the normal, for the centre of mass of the kicked atoms with any ligands that hung on them, less any that have broken away. Their moment is that within the PAW spheres, which hold only part of it.", "columns": ["fs", "rise_Å", "kinetic_energy_eV", "the_cell's_potential_energy_eV", "pull_back_eV_per_Å", "moment_μB"], "rows": [[6.14, 0.53, 5.93, 1.41, 0.66, 0.0], [11.96, 1.01, 5.22, 3.26, 2.61, 0.0], [19.27, 1.54, 3.74, 5.74, 2.25, 0.7], [27.56, 2.06, 2.8, 7.32, 1.45, 0.8], [35.67, 2.5, 2.26, 7.99, 1.06, 0.93], [46.6, 3.04, 1.74, 8.65, 0.85, 0.99], [58.19, 3.54, 1.39, 9.38, 0.59, 1.06], [70.29, 4.01, 1.17, 9.78, 0.34, 1.12]], "hardest_pull_eV_per_Å": 3.47, "at_a_rise_of_Å": 1.24, "as_O_comes_clear": {"angle_from_the_normal_deg": 60, "kinetic_energy_of_its_sideways_motion_eV": 3.23, "kinetic_energy_of_the_slab_eV": 0.86, "largest_move_of_an_atom_of_the_slab_Å": 0.7}}, "least_energy_of_a_particle_that_could_give_the_kick": {"about": "By the kinematics of one elastic head-on collision, from the r²SCAN threshold. They hold only for one direct hit from behind the atom, as by an electron that has crossed a thin foil, and aren't thresholds for a plasma's ions.", "an_ion_eV": {"He": 23.0, "Ne": 14.9, "Ar": 18.0, "Kr": 27.3, "Xe": 38.0}, "an_electron_keV": 97.8}, "tests_of_the_method": {"The frozen removal energy in r²SCAN on a shifted 2×2 mesh": {"eV": 9.66, "difference_eV": 0.03, "difference_%": 0.3}}, "structure": {"about": "In Å, with atoms counted from 0.", "cell": [[14.966, 0.0, 0.0], [-7.483, 12.961, 0.0], [0.0, 0.0, 22.6]], "symbols": ["F", "F", "F", "F", "F", "F", "O", "O", "O", "O", "O", "O", "O", "O", "O", "Y", "Y", "Y", "Y", "Y", "Y", "Y", "Y", "Y", "Y", "Y", "Y", "Y", "Y", "Y", "Y", "O", "O", "O", "O", "O", "O", "O", "O", "O", "O", "O", "O", "O", "O", "O", "O", "O", "O", "O", "O", "O", "O", "O", "O", "Y", "Y", "Y", "Y", "Y", "Y", "Y", "Y", "Y", "Y", "Y", "Y", "Y", "Y", "Y", "Y", "O", "O", "O", "O", "O", "O", "O", "O", "O", "O", "O", "O", "O", "O", "O", "O", "O", "O", "O", "O", "O", "O", "O", "O", "Y", "Y", "Y", "Y", "Y", "Y", "Y", "Y", "Y", "Y", "Y", "Y", "Y", "Y", "Y", "Y", "O", "O", "O", "O", "O", "O", "O", "O", "O", "F", "F", "F", "F", "F", "F"], "positions": [[12.923, 3.493, 2.0], [4.047, 0.017, 2.001], [5.474, 9.456, 2.006], [1.732, 9.696, 2.212], [-1.782, 9.61, 2.212], [0.049, 6.609, 2.212], [3.622, 6.319, 2.573], [0.197, 12.935, 2.573], [-3.82, 6.661, 2.574], [9.258, 3.16, 2.781], [5.593, 3.358, 2.781], [7.597, 6.435, 2.781], [10.936, 0.109, 2.799], [2.113, 3.43, 2.799], [9.4, 9.412, 2.8], [-1.974, 5.538, 3.064], [-1.698, 11.896, 3.064], [3.67, 8.48, 3.064], [5.602, 5.561, 3.154], [7.346, 2.067, 3.154], [9.499, 5.325, 3.154], [11.31, 2.242, 3.223], [3.773, 2.04, 3.223], [7.366, 8.671, 3.223], [0.0, 8.638, 3.348], [1.764, 5.469, 3.401], [-3.626, 8.694, 3.401], [1.86, 11.75, 3.402], [5.291, 12.004, 3.497], [0.272, 2.369, 3.498], [-5.563, 11.536, 3.499], [13.347, 1.215, 3.743], [1.866, 0.789, 3.745], [7.237, 10.947, 3.746], [-0.263, 4.499, 4.07], [-3.451, 10.934, 4.072], [3.713, 10.479, 4.072], [5.409, 7.783, 4.095], [11.52, 4.381, 4.097], [5.519, 0.789, 4.097], [1.77, 7.746, 4.28], [-0.112, 10.617, 4.281], [-1.658, 7.552, 4.281], [9.165, 5.408, 5.305], [7.586, 2.315, 5.306], [5.697, 5.23, 5.305], [11.039, 1.946, 5.465], [3.651, 2.423, 5.466], [7.758, 8.583, 5.465], [-4.039, 8.619, 5.626], [2.035, 5.15, 5.625], [2.003, 12.145, 5.626], [-5.749, 11.67, 5.728], [5.5, 12.099, 5.726], [0.248, 2.142, 5.727], [10.99, 4.209, 6.194], [5.636, 1.334, 6.194], [5.823, 7.409, 6.193], [2.117, 0.934, 6.113], [13.096, 1.361, 6.112], [7.236, 10.656, 6.113], [7.483, 4.318, 6.357], [-3.741, 10.794, 6.312], [3.738, 10.8, 6.312], [0.003, 4.319, 6.312], [9.329, 7.307, 6.474], [3.971, 4.422, 6.474], [9.149, 1.224, 6.474], [-2.116, 7.695, 6.52], [0.242, 10.941, 6.519], [1.874, 7.277, 6.52], [-1.741, 9.92, 6.898], [-0.24, 6.488, 6.898], [1.982, 9.505, 6.898], [5.484, 9.46, 7.013], [4.03, 0.014, 7.014], [12.936, 3.477, 7.013], [11.309, 6.213, 7.184], [3.928, 6.683, 7.184], [7.213, 0.056, 7.185], [5.791, 3.22, 7.389], [7.378, 6.332, 7.389], [9.28, 3.4, 7.39], [1.65, 1.093, 8.356], [7.608, 10.981, 8.356], [13.192, 0.876, 8.356], [9.448, 7.85, 8.569], [3.442, 4.253, 8.569], [9.56, 0.849, 8.57], [3.76, 11.123, 8.544], [-4.031, 10.65, 8.545], [0.273, 4.14, 8.544], [0.228, 10.649, 8.86], [-1.856, 7.83, 8.861], [1.628, 7.435, 8.861], [-1.936, 10.042, 9.131], [-0.247, 6.258, 9.131], [2.185, 9.614, 9.132], [5.624, 9.851, 9.228], [-3.863, 12.901, 9.229], [-1.76, 3.16, 9.228], [-7.482, 12.957, 9.289], [0.118, 12.915, 9.427], [-3.763, 6.6, 9.427], [3.646, 6.398, 9.427], [7.624, 6.571, 9.547], [5.461, 3.312, 9.547], [9.365, 3.068, 9.547], [11.306, 0.148, 9.586], [9.182, 9.71, 9.587], [1.963, 3.091, 9.586], [-1.925, 12.168, 9.837], [-2.095, 5.204, 9.836], [4.021, 8.54, 9.837], [9.383, 5.28, 9.911], [7.367, 2.19, 9.911], [5.699, 5.482, 9.911], [3.807, 1.967, 10.09], [7.285, 8.676, 10.09], [11.358, 2.308, 10.09], [-0.054, 2.032, 10.436], [-5.692, 11.985, 10.436], [5.748, 11.893, 10.436], [2.017, 12.07, 10.635], [-3.988, 8.66, 10.638], [1.97, 5.175, 10.635]], "held_atoms": [0, 1, 2, 3, 4, 5, 6, 7, 8, 9, 10, 11, 12, 13, 14, 15, 16, 17, 18, 19, 20, 21, 22, 23, 24, 25, 26, 27, 28, 29, 30, 31, 32, 33, 34, 35, 36, 37, 38, 39, 40, 41, 42], "kicked_atoms": [117], "direction_of_the_kick": [-0.222, 0.733, 0.643], "moves_of_over_0.2_Å_by_the_end_of_the_trial_at_14.9_eV": {"O 83": [0.13, 0.09, 0.19], "O 87": [0.08, -0.11, 0.27], "Y 110": [-0.18, 0.2, 0.24], "O 117": [-1.25, 5.48, 4.28], "F 125": [-0.47, 0.33, -0.41]}}, "run_times": ["r²SCAN relaxation in VASP (126 atoms): 1,563 s on 32 vCPUs (Intel Xeon).", "single point in VASP (r²SCAN), 8 runs (125 to 126 atoms): 244 to 2,304 s each on 32 vCPUs (AMD EPYC, Intel Xeon).", "single points of a free atom or molecule in VASP, in several spin states (r²SCAN) (1 atoms): 37 s on 16 vCPUs (AMD EPYC).", "a leg of a r²SCAN trajectory in VASP, 27 runs (126 atoms): 4,210 to 8,748 s each on 32 vCPUs (AMD EPYC, Intel Xeon).", "single points in VASP (r²SCAN, r²SCAN+rVV10, PBEsol, RPBE), 2 runs (125 to 126 atoms): 549 to 574 s each on 32 vCPUs (AMD EPYC).", "single points of a free atom or molecule in VASP, in several spin states (r²SCAN, r²SCAN+rVV10, PBEsol, RPBE) (1 atoms): 45 s on 16 vCPUs (AMD EPYC).", "r²SCAN single point in VASP, with Bader's charges by critic2 (126 atoms): 389 s on 32 vCPUs (AMD EPYC).", "single points in VASP (r²SCAN, HSE06), 2 runs (125 to 126 atoms): 1,954 to 1,959 s each on 32 vCPUs (Intel Xeon).", "single points of a free atom or molecule in VASP, in several spin states (r²SCAN, HSE06) (1 atoms): 55 s on 16 vCPUs (AMD EPYC)."]}